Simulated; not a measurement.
{"formula": "Mg6GaSn", "space_group": "Amm2", "property": "Mössbauer parameters", "of": {"nucleus": "119Sn"}, "method": {"name": "r²SCAN", "program": "dft", "known_error": "In our tests its isomer shifts missed 27 measured ones by 0.12 mm/s on average, and its splittings were typically a quarter off, and too large for tin(II)."}, "notes": ["The parameters are for atoms at rest. Velocities are for the γ ray of 23.87 keV. The splitting has the sign of eQVzz, for the excited level's tabulated quadrupole moment Q of −132 mb (Stone, IAEA, INDC(NDS)-0833, 2021).", "The isomer shift is against CaSnO₃ or SnO₂, from the density at the nucleus by a straight line that is fitted to the measured shifts of 27 sites. How well it ranks similar crystals hasn't been tested.", "Spin–orbit coupling is left out, which can move the gradients at and beside Sn. In our tests it moved some heavy elements' by next to nothing, and Bi's in Bi₂Se₃ by over half."], "caution": "The crystal's structure or ground state is in some doubt; see the notes after the results.", "structure": {"cell": {"a": 5.043, "b": 6.408, "c": 10.704}, "sites": [["Mg", "2a", 0, 0, 0], ["Mg", "2a", 0, 0, 0.4985], ["Mg", "4d", 0, 0.2416, 0.2467], ["Mg", "4e", 0.5, 0.2503, 0.9178], ["Ga", "2b", 0.5, 0, 0.1658], ["Sn", "2b", 0.5, 0, 0.6685]], "relaxed_in": "r²SCAN", "starting_structure": "a calculated one from the Alexandria database"}, "values": {"sites": {"Sn": {"isomer_shift_mm_per_s": 2.26, "quadrupole_splitting_mm_per_s": -0.37, "Vzz_1e21_V_per_m2": 4.38, "asymmetry": 0.38, "Vzz_axis": "along b (towards a neighbouring Ga)"}}}, "ground_state": {"method": "r²SCAN", "program": "dft", "energy_above_hull_meV_per_atom": 111, "magnetic_order": "none"}, "notes_on_the_results": {"notes": ["At Sn, a coarser mesh of k-points changes the quadrupole splitting by 0.04 mm/s.", "By Löwdin's projections, Sn's valence shell holds 1.75 s and 3.83 p electrons, of which the p orbital along the axis of Vzz holds 1.06 electrons, and the two across it 1.38 each on average. These counts move charge from anions to cations, so they compare only between sites with like neighbours, and to about 0.03 electron. In our tests such counts followed large changes of a gradient, but not always those of about 10%. In a few test crystals an s electron was worth about +3.6 mm/s of shift, and a p electron −0.4.", "The remaining notes are on the crystal's structure and ground state.", "Another structure of this formula, one from Alexandria in space group P4/mmm, lies 63 meV per atom below the crystal."]}, "run_times": {"this_property": ["r²SCAN single point with electric field gradients, 2 runs (8 atoms): 10 s (1,100 k-points) and 34 s (2,400 k-points) on 16 vCPUs.", "r²SCAN single point (8 atoms, 480 k-points): 61 s on 4 vCPUs (Intel Xeon).", "Together these used 16 vCPU-minutes."]}}